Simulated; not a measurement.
{"formula": "C2H2AgN7O4", "space_group": "P2_12_12_1", "property": "band gap", "method": {"name": "HSE06, without phonons or spin–orbit coupling, but for the values that name the coupling", "program": "dft", "known_error": "In our tests on crystals other than halides to which it gave 4 to 6 eV, HSE06 missed 14 measured band gaps by 0.4 eV on average, nearly always too narrow, and 28 edges of absorption by as much, either way."}, "structure": {"cell": {"a": 5.563, "b": 8.473, "c": 14.92}, "sites": [["Ag", "4a", 0.2555, 0.0961, 0.439], ["C", "4a", 0.2423, 0.1413, 0.1599], ["C", "4a", 0.2377, 0.7116, 0.6967], ["O", "4a", 0.0633, 0.4105, 0.6814], ["O", "4a", 0.1677, 0.7768, 0.1754], ["O", "4a", 0.2287, 0.488, 0.8607], ["O", "4a", 0.2325, 0.6365, 0.9806], ["N", "4a", 0.0117, 0.0434, 0.0319], ["N", "4a", 0.0142, 0.3053, 0.0789], ["N", "4a", 0.0439, 0.5356, 0.1561], ["N", "4a", 0.091, 0.1587, 0.0897], ["N", "4a", 0.1204, 0.3821, 0.1449], ["N", "4a", 0.1834, 0.4717, 0.4327], ["N", "4a", 0.2268, 0.6363, 0.1711], ["H", "4a", 0.1423, 0.6688, 0.7544], ["H", "4a", 0.1828, 0.9713, 0.6778]], "relaxed_in": "r²SCAN+rVV10", "starting_structure": "a measured one from the Crystallography Open Database"}, "values": {"band_gap_eV": 4.07, "gap_type": "direct", "valence_top_at": "Γ", "conduction_bottom_at": "Γ", "least_direct_gap_eV": 4.07, "band_gap_with_spin_orbit_eV": 4.03}, "ground_state": {"method": "r²SCAN+rVV10", "program": "dft", "energy_above_hull_meV_per_atom": 803, "band_gap_eV": 2.9, "magnetic_order": "none"}, "notes_on_the_results": {"notes": ["The gap with spin–orbit coupling is HSE06's, less the 0.04 eV that the coupling takes from the gap in r²SCAN on this structure."]}, "run_times": {"this_property": ["HSE06 single point with band energies (64 atoms, 18 k-points, bands at 6 k-points): 90 s on 32 vCPUs (AMD EPYC).", "r²SCAN single point (64 atoms, 12 k-points): 31 s on 4 vCPUs (AMD EPYC).", "r²SCAN single point (64 atoms, 60 k-points): 26 s on 16 vCPUs (AMD EPYC).", "r²SCAN single point with band energies, 2 runs (64 atoms, 12 k-points): 11 s (bands at 4 k-points) and 32 s (bands at 36 k-points) on 16 vCPUs (AMD EPYC).", "r²SCAN+SOC single point with band energies (64 atoms, 12 k-points, with a search for the band edges over many further k-points): 4.6 min on 16 vCPUs (AMD EPYC).", "Together these used 2.4 vCPU-hours.", "Of these, the runs added for a study of the band edges with spin–orbit coupling (methods run: r²SCAN, r²SCAN+SOC) used 94 vCPU-minutes.", "A calculation may also rest on runs that weren't added for it."]}}